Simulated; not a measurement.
{"property": "XPS core-level shifts at a defect", "host": "wurtzite BeO", "formula": "BeO", "space_group": "P6_3mc", "defect": "F on a site of O next to F on a site of O", "symbol": "F_O–F_O(0)", "charge": 0, "series": ["Core-level shifts of F in wurtzite BeO", "Core-level shifts of the host's atoms around a guest on a site of O next to F on a site of O in wurtzite BeO"], "method": "Every value is calculated by DFT, and not measured, in the plane-wave PAW program VASP 6.6.1. The cell has 224 sites, on a lattice from r²SCAN in our DFT code, with one mean-value k-point, a cutoff of 410 eV and the PAW files Be_GW, F and O. The start is the lowest state of this charge in an earlier search of many sites, shapes and spins, in r²SCAN and HSE06. Its relaxation is in the meta-GGA r²SCAN, as a closed shell. That state's bonds, charges and core levels are used to choose at most three atoms, within 5.5 Å of the defect. On that structure, r²SCAN, the screened hybrid HSE06 and the GGA PBEsol give each one's binding energy as the difference of two total energies (ΔSCF), without and with a whole core hole. Its electron leaves the cell, the valence electrons relax, and the atoms and the other core electrons are held. The hole has no spin, and there is no spin–orbit coupling. Such an energy holds a constant of the PAW file, so only its shift is given, from a reference in the same supercell. Our own code aligns each cell with the perfect one by its far atoms' core levels, and takes out the potential of a charged defect's images, as Kumagai and Oba's point charges (Phys. Rev. B 89, 195205) in the crystal's calculated static permittivity. Bader charges are from critic2, with the smooth valence density summed in the whole density's basins, so they can differ from all-electron ones. The warm-ups start from neutral atoms' density, which in a charged cell draws a harmless warning from VASP's mixer (BRMIX).", "definitions": "A positive shift is to a higher binding energy. It's that between two peaks of one sample, with one Fermi level, in the limit of few defects. A defect that moves the Fermi level also moves all the peaks together, which isn't counted. A charged defect's own potential is counted, with no screening by free carriers or by a nearby defect of the other sign. The initial-state part is from the Kohn–Sham core level in the ground state, and the screening part is the rest, which is negative where the electrons screen the hole better than at the reference. The final state is the one that an SCF with a closed shell reached, and there are no satellites, widths or intensities. Few atoms lie beside a dilute defect, so a shift doesn't show that its peak could be seen. A small v is a vacancy.", "lab_check": "This method missed its lab check, whose mark was a mean miss of 25%. On 36 shifts of a host's atom with one or two known bonds changed, r²SCAN's mean miss was 0.63 eV, or 56% of the measured shifts' mean size (59% in HSE06 and 52% in PBEsol). Of the 34 that were measured at 0.3 eV or more, it gave 33 the right sign and 1 almost no shift, but it gave the smaller shift of Si–H in silicon the wrong sign. All are lines of O, C, Si, Ge or As, so no metal's line was checked, and none was measured at a lone defect in a bulk crystal. They are of the same bond at a surface, at an interface or in a film, where its strain, screening and charge differ. Our shift was too large in 13 of the 14 where our defect was charged (mostly O–H), and too small in 15 of the 22 where it was neutral. On 6 shifts between two forms of a guest, mostly in heavily doped or implanted samples, r²SCAN's mean miss was 2.55 eV (89%), with every sign right. Most of that miss is from two shifts in SiO₂ between forms of opposite charge, which it made about 2.5 times too large.", "known_error": "In our tests in r²SCAN, a cell about twice as large moved 35 shifts at 16 charged defects by a mean 0.02 eV (1.5% of their mean size) and at most 0.08, and 12 shifts at 6 neutral ones by a mean 0.04 eV (6%) and at most 0.15, at a deep defect in silicon. A cutoff of 600 eV with harder PAW files for the light elements moved 20 shifts by a mean 0.01 eV (0.7%). Like atoms' core levels in the perfect cells differ by up to 0.04 eV, and mostly by under 0.01, so a shift of under 0.1 eV means little. Searching 61 defects again, with three times the random moves, found a lower state at 7 of their 183 stable charges (4%).", "notes": ["In r²SCAN 0.96 electrons lie in Bader basins with no nucleus, in the vacancy or in bonds, and no atom's charge counts them.", "For Be 1s, r²SCAN's initial-state shifts are rough, and so are its screening parts. The whole shifts aren't affected."], "lines": [{"line": "F 1s", "atom": "F1", "which": "the defect's own F", "neighbours_in_r²SCAN": "3 Be at 1.53 to 1.85 Å", "Bader_charge_in_r²SCAN_e": -0.99, "against": "the line of F_O(+1) in the same crystal", "shift_eV": {"r²SCAN": -2.4, "HSE06": -2.39, "PBEsol": -2.28}, "agreement_between_methods": "The three methods agree on the sign. They span 0.12 eV, or 5% of their mean size.", "parts_in_r²SCAN_eV": {"initial_state": -2.51, "screening": 0.11}, "alignment_and_images_included_in_r²SCAN_eV": -0.49, "reference_sites_in_r²SCAN": [{"neighbours": "4 Be at 1.80 to 1.89 Å", "Bader_charge_e": -0.95}]}, {"line": "F 1s", "atom": "F2", "which": "the defect's own F", "neighbours_in_r²SCAN": "3 Be at 1.55 to 1.97 Å", "Bader_charge_in_r²SCAN_e": -0.92, "against": "the line of F_O(+1) in the same crystal", "shift_eV": {"r²SCAN": -1.68, "HSE06": -1.67, "PBEsol": -1.63}, "agreement_between_methods": "The three methods agree on the sign. They span 0.05 eV, or 3% of their mean size.", "parts_in_r²SCAN_eV": {"initial_state": -2.05, "screening": 0.37}, "alignment_and_images_included_in_r²SCAN_eV": -0.49, "reference_sites_in_r²SCAN": [{"neighbours": "4 Be at 1.80 to 1.89 Å", "Bader_charge_e": -0.95}]}, {"line": "Be 1s", "atom": "Be3", "which": "the Be whose bonds the defect changes most, or one of several such, which is on or near a site of its own, 1.4 Å from the nearest part of the defect", "neighbours_in_r²SCAN": "1 F at 1.53 Å, 2 O at 1.63 to 1.68 Å and 1 Be at 2.16 Å", "Bader_charge_in_r²SCAN_e": 1.62, "against": "the line of Be in the perfect crystal", "shift_eV": {"r²SCAN": -0.96, "HSE06": -0.88, "PBEsol": -0.78}, "agreement_between_methods": "The three methods agree on the sign. They span 0.18 eV, or 21% of their mean size.", "alignment_and_images_included_in_r²SCAN_eV": 0.01, "reference_sites_in_r²SCAN": [{"neighbours": "4 O at 1.64 to 1.65 Å", "Bader_charge_e": 1.72}]}], "structure_in_r²SCAN": {"shape": "One F lies between the sites, with 3 Be at 1.53 to 1.85 Å. One F lies 0.50 Å from a 4-fold site of O, with 3 Be at 1.55 to 1.97 Å. A 4-fold site of O is empty, 1.36 Å from the F and 3.16 Å from the F. Those two atoms are 2.06 Å apart. Of the host's other atoms, these have drawn together: Be–Be from 2.69 to 2.16 Å.", "largest_force_eV_per_Å": 0.02, "triplet_above_the_closed_shell_at_this_structure_and_k_point_eV": 2.91, "nearest_and_most_shifted_atoms": {"columns": "atom, x, y and z (Å from the defect's middle), Bader charge (e), and initial-state shift (eV; Be 1s, F 1s and O 1s) from its own site in the perfect crystal, or for one of the defect's own atoms from its reference", "rows": ["F1 -0.435 -0.023 0.233 -0.99 -2.51", "F2 1.016 1.372 -0.214 -0.92 -2.05", "Be3 0.612 -1.089 0.577 +1.62 -0.19", "Be4 2.276 1.886 0.530 +1.72 +0.18", "Be5 -0.538 -1.443 -1.606 +1.64 +0.22", "Be6 0.805 1.021 -1.800 +1.73 +0.51", "Be7 -0.535 -2.920 0.448 +1.41 -0.86", "Be8 -2.001 -0.421 0.552 +1.73 +0.66", "Be9 -0.761 1.776 0.528 +1.74 +0.90", "O10 -2.153 1.141 -0.042 -1.71 -0.41", "O11 2.175 3.399 -0.018 -1.71 -0.02", "O12 2.155 1.781 -2.259 -1.72 +0.02", "O13 0.775 -0.643 2.185 -1.72 -0.10", "O14 3.494 1.000 -0.026 -1.72 +0.12", "O15 -1.949 -0.559 2.175 -1.73 +0.08", "O16 -0.598 3.314 -0.013 -1.72 +0.11", "O17 0.813 -3.783 -0.024 -1.74 -0.28", "Be18 0.764 0.942 2.657 +1.73 +0.30", "Be19 -3.406 1.846 0.527 +1.71 -0.46"]}, "references": {"F_O(+1)": "One F lies on a 4-fold site of O, with 4 Be at 1.80 to 1.89 Å."}, "primitive_cell_Å": ["2.6907 0.0000 0.0000", "-1.3454 2.3303 0.0000", "0.0000 0.0000 4.3706"], "supercell_matrix": [[-3, -5, 1], [-5, -3, -1], [4, 1, -2]], "nearest_image_Å": 12.5}, "run_times": ["r²SCAN relaxation in VASP, with core levels and a triplet's single point, 2 runs (224 atoms): 649 to 678 s each on 16 vCPUs (AMD EPYC, Intel Xeon).", "r²SCAN relaxation of the perfect cell in VASP, with core levels (224 atoms): 248 s on 16 vCPUs (AMD EPYC).", "r²SCAN single point in VASP, and its Bader charges in critic2, 3 runs (224 atoms): 207 to 473 s each on 16 vCPUs (AMD EPYC, Intel Xeon).", "r²SCAN single points without a core hole and with each, in VASP, from a semilocal warm-up, 4 runs (224 atoms): 400 to 523 s each on 16 vCPUs (AMD EPYC).", "HSE06 single point without a core hole, in VASP, from a semilocal warm-up, 3 runs (224 atoms): 876 to 1,009 s each on 16 vCPUs (Intel Xeon).", "HSE06 single point with a core hole, in VASP, from a semilocal warm-up, 6 runs (224 atoms): 675 to 1,153 s each on 16 vCPUs (AMD EPYC).", "PBEsol single points without a core hole and with each, in VASP, from a semilocal warm-up, 4 runs (224 atoms): 211 to 588 s each on 16 vCPUs (AMD EPYC).", "PBEsol single point without a core hole, in VASP, from a semilocal warm-up (224 atoms): 63 s on 16 vCPUs (AMD EPYC)."]}